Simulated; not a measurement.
{"formula": "La4Al3O10", "space_group": "I4/mmm", "property": "shifts of the vibrations at Γ with pressure", "method": {"name": "harmonic modes at Γ, from force constants by perturbation theory in r²SCAN, in cells with 2% less and more volume, with the shape and atoms relaxed", "program": "The DFT code, with our own scripts for the modes and their slopes", "known_error": "In our only test on a metal, Sb, the slope was nearly twice the measured one, while in 14 insulators without moments, half of 62 measured slopes, all under 10 cm⁻¹ per GPa, were met within 0.4."}, "notes": ["A Grüneisen parameter is −d ln ν/d ln V, and a slope is that times the frequency over the bulk modulus, both at zero pressure and 0 K.", "In our tests, two codes' Grüneisen parameters differed by up to 0.15 for lines above 170 cm⁻¹, and mostly by up to 0.4 for those from 90 to 150, and none under 90 was compared. For a line near 90 cm⁻¹ that pressure softens fast, they were −5.9 and −4.4.", "In our tests on 20 non-magnetic metals in r²SCAN, 1.5 times the k-points along each axis changed the highest line's Grüneisen parameter by 3% or less in 18, and by 10 and 14% in the other two.", "The k-points can move a metal's low modes far: in our tests a denser mesh raised one by half in one metal, and made a large imaginary one real in another.", "Wavevectors q are in the reciprocal axes of the conventional cell."], "caution": "Some of these results are doubtful; see the notes after them.", "structure": {"cell": {"a": 3.779, "c": 27.734}, "sites": [["La", "4e", 0, 0, 0.2962], ["La", "4e", 0, 0, 0.4318], ["Al", "2a", 0, 0, 0], ["Al", "4e", 0, 0, 0.1372], ["O", "4c", 0, 0.5, 0], ["O", "4e", 0, 0, 0.0685], ["O", "4e", 0, 0, 0.2081], ["O", "8g", 0, 0.5, 0.1368]], "relaxed_in": "r²SCAN", "starting_structure": "a calculated one from the Alexandria database"}, "values": {"highest_mode_slope_cm-1_per_GPa": 4.9, "highest_mode_gruneisen_parameter": 1.43, "least_gruneisen_parameter_of_modes_from_50_cm-1": 0.84, "modes": [{"frequency_cm-1": 81, "symmetry": "Eg", "allowed_in": "Raman", "gruneisen_parameter": 1.5, "slope_cm-1_per_GPa": 0.6, "kinetic_energy_and_motion": "La 86%"}, {"frequency_cm-1": 86, "symmetry": "Eu", "allowed_in": "infrared", "gruneisen_parameter": 2.5, "slope_cm-1_per_GPa": 1.1, "kinetic_energy_and_motion": "La 96%"}, {"frequency_cm-1": 106, "symmetry": "Eg", "allowed_in": "Raman", "gruneisen_parameter": 2.4, "slope_cm-1_per_GPa": 1.3, "kinetic_energy_and_motion": "La 96%"}, {"frequency_cm-1": 145, "symmetry": "A1g", "allowed_in": "Raman", "gruneisen_parameter": 2.2, "slope_cm-1_per_GPa": 1.6, "kinetic_energy_and_motion": "La 86%"}, {"frequency_cm-1": 150, "symmetry": "A2u", "allowed_in": "infrared", "gruneisen_parameter": 1.7, "slope_cm-1_per_GPa": 1.3, "kinetic_energy_and_motion": "La 89%"}, {"frequency_cm-1": 172, "symmetry": "Eu", "allowed_in": "infrared", "gruneisen_parameter": 3.8, "slope_cm-1_per_GPa": 3.4, "kinetic_energy_and_motion": "O 56%, La 29%, Al 15%"}, {"frequency_cm-1": 183, "symmetry": "A2u", "allowed_in": "infrared", "gruneisen_parameter": 3.73, "slope_cm-1_per_GPa": 3.5, "kinetic_energy_and_motion": "O 57%, La 29%"}, {"frequency_cm-1": 196, "symmetry": "Eg", "allowed_in": "Raman", "gruneisen_parameter": 2.95, "slope_cm-1_per_GPa": 3.0, "kinetic_energy_and_motion": "O 63%, Al 20%, La 17%"}, {"frequency_cm-1": 202, "symmetry": "A1g", "allowed_in": "Raman", "gruneisen_parameter": 1.59, "slope_cm-1_per_GPa": 1.6, "kinetic_energy_and_motion": "La 97%"}, {"frequency_cm-1": 225, "symmetry": "Eu", "allowed_in": "infrared", "gruneisen_parameter": 2.03, "slope_cm-1_per_GPa": 2.3, "kinetic_energy_and_motion": "O 69%, Al 26%"}, {"frequency_cm-1": 279, "symmetry": "A1g", "allowed_in": "Raman", "gruneisen_parameter": 2.04, "slope_cm-1_per_GPa": 2.9, "kinetic_energy_and_motion": "Al 46%, O 39%, La 15%"}, {"frequency_cm-1": 302, "symmetry": "Eu", "allowed_in": "infrared", "gruneisen_parameter": 1.64, "slope_cm-1_per_GPa": 2.5, "kinetic_energy_and_motion": "O 99%"}, {"frequency_cm-1": 305, "symmetry": "Eg", "allowed_in": "Raman", "gruneisen_parameter": 1.59, "slope_cm-1_per_GPa": 2.5, "kinetic_energy_and_motion": "O 99%"}, {"frequency_cm-1": 306, "symmetry": "B2u", "allowed_in": "neither Raman nor infrared", "gruneisen_parameter": 1.45, "slope_cm-1_per_GPa": 2.3, "kinetic_energy_and_motion": "O 100%"}, {"frequency_cm-1": 317, "symmetry": "Eu", "allowed_in": "infrared", "gruneisen_parameter": 1.53, "slope_cm-1_per_GPa": 2.5, "kinetic_energy_and_motion": "O 100%"}, {"frequency_cm-1": 334, "symmetry": "B1g", "allowed_in": "Raman", "gruneisen_parameter": 1.37, "slope_cm-1_per_GPa": 2.3, "kinetic_energy_and_motion": "O 100%"}, {"frequency_cm-1": 335, "symmetry": "A2u", "allowed_in": "infrared", "gruneisen_parameter": 2.03, "slope_cm-1_per_GPa": 3.5, "kinetic_energy_and_motion": "Al 57%, O 37%"}, {"frequency_cm-1": 337, "symmetry": "Eg", "allowed_in": "Raman", "gruneisen_parameter": 1.37, "slope_cm-1_per_GPa": 2.4, "kinetic_energy_and_motion": "O 100%"}, {"frequency_cm-1": 347, "symmetry": "B2u", "allowed_in": "neither Raman nor infrared", "gruneisen_parameter": 1.37, "slope_cm-1_per_GPa": 2.4, "kinetic_energy_and_motion": "O 100%"}, {"frequency_cm-1": 408, "symmetry": "A2u", "allowed_in": "infrared", "gruneisen_parameter": 1.64, "slope_cm-1_per_GPa": 3.4, "kinetic_energy_and_motion": "Al 70%, O 29%; stretches Al–O"}, {"frequency_cm-1": 422, "symmetry": "Eu", "allowed_in": "infrared", "gruneisen_parameter": 1.15, "slope_cm-1_per_GPa": 2.5, "kinetic_energy_and_motion": "Al 61%, O 39%"}, {"frequency_cm-1": 427, "symmetry": "Eg", "allowed_in": "Raman", "gruneisen_parameter": 1.15, "slope_cm-1_per_GPa": 2.5, "kinetic_energy_and_motion": "Al 63%, O 37%"}, {"frequency_cm-1": 429, "symmetry": "Eu", "allowed_in": "infrared", "gruneisen_parameter": 1.16, "slope_cm-1_per_GPa": 2.5, "kinetic_energy_and_motion": "Al 64%, O 35%"}, {"frequency_cm-1": 466, "symmetry": "A1g", "allowed_in": "Raman", "gruneisen_parameter": 2.25, "slope_cm-1_per_GPa": 5.4, "kinetic_energy_and_motion": "O 86%; stretches Al–O"}, {"frequency_cm-1": 544, "symmetry": "A2u", "allowed_in": "infrared", "gruneisen_parameter": 1.56, "slope_cm-1_per_GPa": 4.4, "kinetic_energy_and_motion": "O 95%"}, {"frequency_cm-1": 562, "symmetry": "A1g", "allowed_in": "Raman", "gruneisen_parameter": 0.84, "slope_cm-1_per_GPa": 2.4, "kinetic_energy_and_motion": "O 71%, Al 28%"}, {"frequency_cm-1": 614, "symmetry": "A2u", "allowed_in": "infrared", "gruneisen_parameter": 0.87, "slope_cm-1_per_GPa": 2.7, "kinetic_energy_and_motion": "O 71%, Al 29%"}, {"frequency_cm-1": 660, "symmetry": "Eu", "allowed_in": "infrared", "gruneisen_parameter": 2.01, "slope_cm-1_per_GPa": 6.8, "kinetic_energy_and_motion": "O 89%; stretches Al–O"}, {"frequency_cm-1": 661, "symmetry": "Eg", "allowed_in": "Raman", "gruneisen_parameter": 1.98, "slope_cm-1_per_GPa": 6.7, "kinetic_energy_and_motion": "O 90%; stretches Al–O"}, {"frequency_cm-1": 667, "symmetry": "Eu", "allowed_in": "infrared", "gruneisen_parameter": 1.94, "slope_cm-1_per_GPa": 6.6, "kinetic_energy_and_motion": "O 91%; stretches Al–O"}, {"frequency_cm-1": 670, "symmetry": "A1g", "allowed_in": "Raman", "gruneisen_parameter": 1.37, "slope_cm-1_per_GPa": 4.7, "kinetic_energy_and_motion": "O 92%; stretches Al–O"}, {"frequency_cm-1": 670, "symmetry": "A2u", "allowed_in": "infrared", "gruneisen_parameter": 1.43, "slope_cm-1_per_GPa": 4.9, "kinetic_energy_and_motion": "O 82%, Al 17%; stretches Al–O"}], "bulk_modulus_GPa": 195, "percent_change_of_axes_for_1_percent_of_volume": {"a": 0.34, "c": 0.33}}, "ground_state": {"method": "r²SCAN", "program": "dft", "energy_above_hull_meV_per_atom": 45, "magnetic_order": "none"}, "notes_on_the_results": {"notes": ["If it's really a metal, free electrons largely hide the infrared lines.", "Its harmonic spectrum, by frozen waves, has a mode of 150i cm⁻¹ at q = (1/2, 1/2, 0), so the crystal may distort at 0 K, and all of this is for the undistorted structure."]}, "run_times": {"this_property": ["r²SCAN relaxation in a fixed cell, 5 runs (17 atoms, 484 k-points): from 16 s to 35 s (both of those: 3 steps) on 16 vCPUs (Intel Xeon), summing to 1.9 min.", "r²SCAN DFPT Γ-point phonons with their ground state, 3 runs (17 atoms, 484 k-points): 55 to 79 min each on 16 vCPUs (Intel Xeon), summing to 3.5 h.", "Together these used 57 vCPU-hours."]}}